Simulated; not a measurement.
{"property": "binding of a point defect to a dislocation", "host": "ZnTe", "host_structure": "zinc-blende", "dislocation": "perfect screw dislocation", "burgers_vector": "1/2⟨110⟩, 4.32 Å long", "line": "⟨110⟩", "form": "another bonding, which relaxed from the start 'glide set, reconstructed with a double period'", "defect": "Te vacancy", "series": ["Substitutes for Te, and its vacancy, at the perfect screw dislocation (glide set) in ZnTe, by defect", "Te vacancy at the dislocations of ZnTe, by dislocation"], "definition": "The defect's energy in the perfect crystal less that at its best place found at the core, each over the same cell without it, so that a positive value means attraction. The defect is defined by the atoms added and removed, and may take any shape. The main value has the Fermi level at the middle of each method's own gap, and on each side the charge that HSE06 makes stable there, among those found. The cores' own bands keep their filling.", "cell": "A periodic cell of 576 atoms, 17.3 Å long along the line, has two straight dislocations of opposite sign. Each lies 21 Å from the nearest other, and the cell was strained to cancel its mean stress, except along the line. They were begun undissociated, and the cell is too small for widely split partials. One dislocation takes the defect.", "method": "Plane-wave PAW DFT in our DFT code, at 0 K, with no vibrations or spin–orbit coupling. Every run has a cutoff of 330 eV (the middle of its fade, and below the program's default for many elements), with our DFT code's larger frozen core for Te, and Gaussian smearing of 0.01 eV. r²SCAN relaxed the structures, at its own lattice. The values in HSE06 and a dielectric-dependent r²SCAN hybrid (12.7% exact exchange, which is 1/ε∞ in r²SCAN) are single points on those. Each supercell's energy follows our DFT code's search for lower electronic states, magnetic ones included. The reference is a perfect supercell of 576 atoms with the same length along the line. Forces are under 0.02 eV/Å, at the k-point (¼, ¼, ¼). Charged cells have Kumagai and Oba's correction, with r²SCAN's static permittivity (a mean of 10.5), and the two cells are aligned by the potential at the atoms farthest from the cores. A charge counts only where our own test finds its carriers bound to the defect, and not spread through the cell or along a core. A carrier that only a hybrid's own relaxation would trap is missed.", "search": "At the core the learned potential PET-MAD made 56 relaxations, from unlike sites and from random leaps. At each charge of the main search another learned potential relaxed 36 starts. In 120 more in all, a neighbour had filled the vacancy. DFT relaxed 34 structures: the lowest of those and some sites picked for their strain or bonding, and at other charges its own lowest and some with a bond opened. The perfect crystal was searched likewise, with 23 in DFT.", "known_errors": "This kind of calculation missed its small check against measurements. In Si, r²SCAN binds neutral O 44% and neutral B 90% more strongly than measured, and neutral Au 53% more weakly, though measurements average over sites. A weaker check of sites, mostly against images of nitride alloys, passed with 9 of 10: in eight cases in GaN, AlN and diamond (four from one experiment) r²SCAN puts the solute on the observed side of the core, as its size alone would, and in GaN it picks the dislocation that gathers more Al, but not the one that gathers more Mg. Binding energies in other hosts, and the charge levels, are unchecked. In 15 repeats, a cell with 1.8 times the atoms changed r²SCAN's binding by 0.025 eV (3%) on average, and by up to 0.08 eV (20%) for a charged dopant in GaAs. In 5, a longer line changed it by 0.016 eV (1%) on average. In 29 random cases, two searches from different seeds, one twice as wide and neither with exchanges of atoms, gave main values within 0.05 eV in 25. For a vacancy and an interstitial in SiC they differed by 0.6 and 0.7 eV (19 and 66%). In 6 cases the energy at some charge differed by over 0.1 eV, so the other charges and the levels are less sure. On 67 bindings in 14 semiconductors, r²SCAN in VASP differed by 0.024 eV (2%) on average, and at most by 0.18 eV (43%), for Cu in InP. That leaves out five in which VASP ended in another spin state, and those in which it gave no value. In 58 tests of r²SCAN, PBEsol and RPBE on small cells, these settings gave forces within 0.5% of those at 600 eV with the default cores.", "charge": {"at_the_core": 0, "in_the_perfect_crystal": 0}, "binding_energy_eV": {"r²SCAN": 1.51, "HSE06": 1.51, "dielectric-dependent r²SCAN hybrid": 1.54}, "agreement": "All find attraction. They span 0.03 eV, or 2% of their mean size.", "by_charge": {"+2": {"r²SCAN at the core": "4 Zn + 2 Te at 3.19–3.98 Å from the defect's middle, 0.0 μB", "r²SCAN in the perfect crystal": "4 Zn at 3.31 Å from the defect's middle, 0.0 μB", "binding_eV": {"r²SCAN": 1.2, "HSE06": 1.23}}, "+1": {"r²SCAN at the core": "4 Zn + 2 Te at 3.31–4.04 Å from the defect's middle, 1.0 μB", "r²SCAN in the perfect crystal": "1 Zn at 2.32 Å from the defect's middle, 1.0 μB", "binding_eV": {"r²SCAN": 1.28}}, "0": {"r²SCAN at the core": "2 Zn + 1 Te at 0.93–2.88 Å from the defect's middle, 0.0 μB", "r²SCAN in the perfect crystal": "2 Zn at 1.83–1.92 Å from the defect's middle, 0.0 μB", "binding_eV": {"r²SCAN": 1.51, "HSE06": 1.51}}, "−1": {"r²SCAN at the core": "1 Zn + 2 Te at 2.28–2.35 Å from the defect's middle, 1.0 μB", "r²SCAN in the perfect crystal": "1 Zn + 3 Te at 1.96–2.46 Å from the defect's middle, 1.0 μB", "binding_eV": {"r²SCAN": 1.79}}, "−2": {"r²SCAN at the core": "2 Te + 1 Zn at 2.23–2.49 Å from the defect's middle, 0.0 μB, but not stable while the clean core is neutral, so the core itself may hold these carriers", "r²SCAN in the perfect crystal": "4 Zn at 1.76–2.40 Å from the defect's middle, 0.0 μB"}}, "charge_levels": {"about": "Transitions between the charges that count, in eV above the perfect crystal's valence edge, so with no shallow, hydrogen-like ones. HSE06 has only the charges that r²SCAN makes stable, or nearly so, in or near its gap, at the core or in the crystal. The core's are given only within the window in which the clean core stays neutral, as judged by the clean array's bands and by opening or forming a bond to trap two carriers, with like trials of one. Here it's narrowed by a deeper trap, which separate runs found by relaxing a guest's charged form without the guest.", "r²SCAN": {"crystal's_gap": 1.8, "in_the_perfect_crystal": {"+2/0": 0.77, "0/−2": 1.33}, "window": [0.12, 1.45], "at_the_core": {"+2/0": 0.62, "0/−1": 1.19}, "binding_eV_with_the_Fermi_level_at_the_window's_ends": [1.2, 1.53]}, "HSE06": {"crystal's_gap": 2.24, "in_the_perfect_crystal": {"+2/0": 1.06, "0/−2": 1.69}, "window": [0.3, 1.84], "at_the_core": {"+2/0": 0.92, "0/−1": 1.66}, "binding_eV_with_the_Fermi_level_at_the_window's_ends": [1.23, 1.39]}}, "by_place": {"about": "r²SCAN's binding at each unlike place that it relaxed, with the charge 0 there and in the perfect crystal.", "columns": ["x from the core's middle (Å)", "y", "the clean site's volume (% over the crystal's)", "nearest atoms", "binding (eV)"], "rows": [[-0.1, -0.2, 9.9, "2 Zn + 1 Te at 0.93–2.88 Å from the defect's middle", 1.51], [2.0, 2.7, 2.4, "2 Zn + 1 Te at 1.18–2.94 Å from the defect's middle", 1.45], [0.8, -0.7, 9.9, "4 Zn + 3 Te at 3.31–4.06 Å from the defect's middle", 0.78], [0.0, 3.0, 0.7, "2 Zn at 0.70–1.99 Å from the defect's middle", 0.39], [-1.1, 2.9, 0.7, "3 Zn + 1 Te at 2.95–3.64 Å from the defect's middle", 0.19], [-1.0, 3.0, 0.7, "4 Zn + 2 Te at 3.23–3.96 Å from the defect's middle", 0.14], [-11.1, 9.9, 0.2, "2 Zn at 1.81–2.01 Å from the defect's middle", 0.07, "between the dislocations"], [4.3, -0.8, -2.1, "4 Zn + 2 Te at 3.19–3.97 Å from the defect's middle", -0.21]]}, "structures_in_r²SCAN": {"about": "Of the main states. Atoms are given in Å from the middle of the defect, with z along the line, and at the core y normal to {111}. The crystal's nearest neighbours are 2.65 Å apart.", "clean_core": {"period_ang": 4.32, "in_8.65_ang_of_line": {"rings_of_3_4_5_or_7_atoms": {}, "atoms_without_their_four_usual_neighbours": {"Te bonded to 3 Zn": 2, "Zn bonded to 3 Te": 2}}, "shortest_and_longest_bonds_ang": {"Zn–Te": [2.5, 2.8]}, "least_and_greatest_bond_angle_deg": [86, 134]}, "at_the_core": {"ang_from_the_core's_middle": 0.2, "clean_site's_Voronoi_volume_percent_over_the_crystal's": 9.9, "clean_site's_neighbours": {"Zn": 3}, "electron's_potential_energy_at_the_clean_site_over_the_far_atoms'_eV": 0.48, "nearest_atoms": "2 Zn + 1 Te at 0.93–2.88 Å from the defect's middle", "ang_off_its_site": 1.11, "host_atoms_that_moved_over_0.3_bonds": 1, "moment_added_to_the_cell_muB": 0.0, "atoms": ["Zn -0.31 -0.64 0.60", "Zn 0.59 -2.79 -0.12", "Te -0.81 2.77 0.00", "Te -3.08 -0.44 1.03", "Zn 3.57 0.53 0.92", "Te 0.88 -0.53 3.77", "Zn -1.19 0.72 -3.81", "Zn 1.54 3.86 -0.50", "Te -1.86 -3.97 -0.66", "Te 2.92 2.98 1.56", "Te 4.25 -0.56 -1.38", "Zn -3.18 -3.07 1.41", "Zn -4.48 0.48 -1.11", "Zn 3.00 0.38 -3.53", "Te 0.81 -0.53 -4.61"]}, "in_the_perfect_crystal": {"nearest_atoms": "2 Zn at 1.83–1.92 Å from the defect's middle", "ang_off_its_site": 0.04, "host_atoms_that_moved_over_0.3_bonds": 2, "moment_added_to_the_cell_muB": 0.0, "relaxation_volume_from_the_cell's_pressure_ang3": -14.3, "atoms": ["Zn -0.45 0.81 1.58", "Zn 1.72 0.81 0.33", "Zn 0.01 -3.21 -0.03", "Zn -1.50 1.05 -2.65", "Te -3.43 0.03 2.03", "Te 3.51 0.03 -1.97", "Te 0.02 0.00 4.20", "Te -1.20 3.44 2.10", "Te 2.46 3.45 -0.01", "Te 3.68 0.00 2.12", "Te 1.28 -3.56 2.17", "Te -1.24 3.57 -2.19", "Te -2.54 -3.56 -0.05", "Te -3.78 -0.04 -2.21", "Te 1.27 -3.56 -2.24", "Te 0.02 -0.04 -4.41"]}}, "run_times": ["r²SCAN relaxation of the host alone in the dipole's cell, with a search for lower electronic states, in our DFT code (576 atoms): 56 s on one H100.", "a search of a defect's sites and shapes, with the learned potential PET-MAD, 2 runs (576 atoms): 249 to 254 s each on 16 vCPUs (AMD EPYC, AMD EPYC 9755).", "r²SCAN relaxation of the defect in the dipole's cell, with a search for lower electronic states, in our DFT code, 34 runs (575 atoms): 53 to 195 s each on one H100.", "relaxations with a learned potential, and not DFT, 17 runs (575 atoms): 3 to 14 s each on one shared H100.", "HSE06 single point of the defect in the dipole's cell, with a search for lower electronic states, in our DFT code, 4 runs (575 atoms): 136 to 141 s each on one H100.", "HSE06 single point of the host alone in the dipole's cell, with a search for lower electronic states, in our DFT code (576 atoms): 124 s on one H100.", "r²SCAN relaxation of carriers that the clean core traps, in the dipole's cell, with a search for lower electronic states, in our DFT code, 8 runs (576 atoms): 65 to 171 s each on one H100.", "r²SCAN relaxation of the host after the guest has left, in the dipole's cell, with a search for lower electronic states, in our DFT code (576 atoms): 72 s on one H100.", "HSE06 single point of carriers that the clean core traps, in the dipole's cell, with a search for lower electronic states, in our DFT code (576 atoms): 128 s on one H100.", "dielectric-dependent r²SCAN hybrid single point of the defect in the dipole's cell, with a search for lower electronic states, in our DFT code (575 atoms): 193 s on one H100.", "dielectric-dependent r²SCAN hybrid single point of the host alone in the dipole's cell, with a search for lower electronic states, in our DFT code (576 atoms): 191 s on one H100.", "r²SCAN relaxation of the host alone in the perfect supercell, with a search for lower electronic states, in our DFT code (576 atoms): 49 s on one H100.", "r²SCAN relaxation of the defect in the perfect supercell, with a search for lower electronic states, in our DFT code, 23 runs (575 atoms): 55 to 225 s each on one H100.", "HSE06 single point of the defect in the perfect supercell, with a search for lower electronic states, in our DFT code, 3 runs (575 atoms): 134 to 135 s each on one H100.", "HSE06 single point of the host alone in the perfect supercell, with a search for lower electronic states, in our DFT code (576 atoms): 127 s on one H100.", "dielectric-dependent r²SCAN hybrid single point of the defect in the perfect supercell, with a search for lower electronic states, in our DFT code (575 atoms): 189 s on one H100.", "dielectric-dependent r²SCAN hybrid single point of the host alone in the perfect supercell, with a search for lower electronic states, in our DFT code (576 atoms): 191 s on one H100."]}